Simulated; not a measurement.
{"formula": "Rb3NaS2", "space_group": "Ibam", "property": "orbital make-up of the electronic states", "method": {"name": "r²SCAN+rVV10, with Löwdin's projections of the states", "program": "our DFT code", "known_error": "In our tests on 61 crystals, our DFT code and VASP agreed within 0.05 eV on a centre and 1 point on a share nine times in ten, but another choice of orbitals often changes a share by 10 to 60% of itself, and typically moves a centre by 0.1 eV, or by 0.3 for an early metal's d and 0.7 for a metal's p."}, "notes": ["Our DFT code projects the states on free atoms' orbitals, made orthogonal by Löwdin's method, and our own script averages over energy, so counts and shares are approximate.", "A shell's centre is the mean energy of the middle 80% of its filled states, over all its element's atoms, and its marks are the means around their 10% and 90% points. Its count includes its share of the bonds, so a formally empty shell has one too.", "Energies are from the valence-band top, and states are counted down to −17 eV. A shell may have gaps between its marks, so its centre is a mean and needn't be a level. Weight in a distant band can pull a mark far out, and the centre too.", "The shares of the highest filled and the lowest empty state are means over any states that are degenerate with them. Those within 0.3 eV can differ, since a flatter band nearby can outweigh that state.", "These states are calculated without spin–orbit coupling, which would split Rb 4p.", "The remaining notes are on the crystal's structure and ground state.", "The gap in r²SCAN+rVV10 is typically 20 to 30% too narrow, by our tests."], "caution": "Some of these results are doubtful; see the notes after them.", "structure": {"cell": {"a": 7.541, "b": 15.125, "c": 6.767}, "sites": [["Rb", "4a", 0, 0, 0.25], ["Rb", "8j", 0.2043, 0.32, 0], ["Na", "4b", 0.5, 0, 0.25], ["S", "8j", 0.21, 0.6091, 0]], "relaxed_in": "r²SCAN+rVV10", "starting_structure": "a calculated one from the Alexandria database"}, "values": {"filled_shells": {"Rb 4p": {"electrons_per_atom": 6.0, "centre_eV": -10.76, "lower_mark_eV": -11.2, "upper_mark_eV": -10.2}, "S 3p": {"electrons_per_atom": 5.4, "centre_eV": -0.42, "lower_mark_eV": -1.0, "upper_mark_eV": -0.1}}, "shares_within_0.3_eV_of_the_valence_band_top_percent": {"S 3p": 95, "the rest": 5}, "shares_within_0.3_eV_of_the_conduction_band_bottom_percent": {"S 3p": 5, "the rest": 95}, "shares_of_the_highest_filled_state_percent": {"S 3p": 96, "the rest": 4}, "shares_of_the_lowest_empty_state_percent": {"S 3p": 1, "the rest": 99}}, "ground_state": {"method": "r²SCAN+rVV10", "program": "our DFT code", "energy_above_hull_meV_per_atom": 41, "magnetic_order": "none"}, "notes_on_the_results": {"notes": ["The highest energy at which Rb 4p holds most of the states is −10.01 eV, with no empty range between that and the next filled states.", "The rest of the states lies in shells that aren't named, such as most elements' outer s, or in no orbital, as between the atoms. At the conduction-band bottom it is so large that the named shells are a poor description. Most metals' empty p shells aren't projected on, so their neighbours' counts and shares take in part of that weight."]}, "run_times": {"this_property": ["Our DFT code, r²SCAN+rVV10 single point with density of states (12 atoms, 4×4×4 k-mesh, 9×9×9 k-mesh for the density of states): 26 s on 16 vCPUs (Intel Xeon)."]}}